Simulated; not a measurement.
{"material": "amorphous SiO₂/largely crystalline HfO₂ with an oxide layer of 50% Gd and 50% Y", "family": "dipole layers between amorphous silica and largely crystalline hafnia", "design": {"dopant": "Y", "codopant": "Gd", "share": 50}, "added_cations_1e14_per_cm2": {"Gd": 3.63, "Y": 3.63}, "method": "Learned potentials made this structure. NEP89 quenched the two films, and PET-MAD relaxed them, and then, with every mass set to 25 u, melted the middle of the stack at 5000 K, held it at 3200 K for 4.5 ps, cooled it to 1400 K in 9 ps and then to 100 K, and relaxed it. r²SCAN in VASP at 420 eV (PAW, Γ point, dipole correction) then relaxed it for up to 12 steps, towards 0.12 eV/Å. Atoms tagged 0 stayed where the potentials put them, and those tagged 2 moved as one body. A threshold shift is the vacuum step of a blank, which is the same stack with a layer of HfO₂, less this stack's. The learned potential is poor for open 4f shells, so it melted Y in place of Gd, and only the DFT relaxation tells the two apart. There Gd is trivalent, with its 4f electrons held in the core, so their levels are left out of the gap. Our DFT code has no PAW file of Eu, Gd or Yb with 4f in the core, so VASP calculated these cells. The undoped ones are our DFT code's.", "check_against_measurements": "This method missed its check: for six elements, differences between mean shifts were 0.32 V off, where 0.25 was allowed and predicting no change gives 0.44. That supports a large change's direction, and not its size. The other quantities are unchecked. Measured with Gd alone, in other stacks: about −0.35 V from a cap of unknown dose, though +0.11 V without the gate's silicon overlayer (Caraveo-Frescas et al., Applied Physics Letters, 2012). Measured with Y alone, in other stacks: −0.14 V for 0.1 nm of its oxide, and −0.22 V for 0.7 nm (Zheng et al., IEEE Transactions on Electron Devices, 2022).", "limits": "There is no silicon channel, gate metal or fixed charge, and the layer was put at the interface by hand. The potentials have no explicit long-range electrostatics. PET-MAD's energies favour large dipoles more than r²SCAN's do, so it probably exaggerates differences between layers. The slab's free faces can set its gap. The melt's height is fixed by an assumed volume for each oxide, which the added thickness mostly repeats.", "note": "This is one small glass. Its step scatters from glass to glass by 0.6 to 1.2 V, depending on the layer, so only the mean of many is a prediction. A state's shares are of its weight inside VASP's PAW spheres, and another division would give other shares.", "zero_of_the_shifts": "The blank only adds HfO₂ to HfO₂, which should shift nothing, yet its vacuum step lies 0.26 ± 0.05 V from that of the stack with no layer, for an unknown cause. So the zero of these shifts is unsure by about that much, and those from the blank were mostly more negative than the measured ones.", "threshold_shift_of_all_cells_V": {"mean": -0.5, "standard_error": 0.072, "cells": 128, "mean_from_the_stack_with_no_layer": -0.236}, "r2SCAN": {"vacuum_step_hafnia_less_silica_eV": -2.152, "slab_gap_eV": 3.485, "highest_filled_state_shares": {"O": 0.95, "Si": 0.01, "Hf": 0.0, "Gd": 0.03, "Y": 0.01}, "lowest_empty_state_shares": {"O": 0.14, "Si": 0.0, "Hf": 0.86, "Gd": 0.0, "Y": 0.0}, "threshold_shift_V": 1.176, "largest_force_left_eV_per_angstrom": 0.23, "dopants": {"Gd": {"effective_coordination_number": 5.26, "oxygen_bond_angstrom": 2.249, "share_of_its_oxygens_on_Si": 0.5, "share_of_its_oxygens_on_Hf": 0.5}, "Y": {"effective_coordination_number": 4.75, "oxygen_bond_angstrom": 2.232, "share_of_its_oxygens_on_Si": 0.5, "share_of_its_oxygens_on_Hf": 0.5}}, "Si_O_Si_bridges": 42, "oxygens_on_one_Si": 12, "O_O_bonds": 0}, "structure_from_the_learned_potentials": {"cell_angstrom": [10.5, 10.5, 29.0], "elements": "O O O O O O Si O Si Si Si O O O O O Si Si Si O O O O O O Si Si Si O O O Si O O O O Si O O O O Si O O O O Si Si O O Si Si O O Si O O O O O Si Si Si Si O O O Si O O O Si O O Hf O O Hf O Hf O O O Hf O Hf O O O O Hf O Hf Hf Hf Hf O O O O O O Hf O O O Hf O Hf O O O O Hf O O Hf Hf O O O Hf O O Hf O Hf O O O Hf Hf O O O Hf Hf O O O O Hf O O O Gd O O O Y O O O Y Gd Y Gd O O Y Gd O O O", "tags": "10111001101101000101001001100010000101111001000010001111001111100101010121112212222122111221211121121122211112112222121221122112211122122111222111111111111111111111", "positions_angstrom": [[6.184, 2.48, 11.941], [5.072, 6.774, 6.376], [5.779, 5.986, 9.73], [7.709, 4.478, 11.297], [1.989, 7.164, 12.362], [7.881, 7.636, 6.038], [1.552, 8.604, 6.381], [6.573, 8.354, 10.755], [4.361, 5.245, 9.631], [4.148, 9.952, 6.213], [6.672, 9.95, 10.952], [3.339, 5.896, 10.682], [2.979, 3.093, 6.283], [3.642, 2.467, 12.532], [3.766, 5.393, 8.105], [9.77, 1.144, 8.47], [4.413, 2.364, 6.514], [5.488, 8.635, 14.861], [8.202, 1.289, 8.874], [4.546, 3.742, 10.247], [1.189, 4.68, 7.864], [5.832, 3.13, 6.206], [8.201, 2.33, 10.108], [2.469, 7.542, 7.245], [9.342, 5.638, 5.317], [2.271, 7.132, 10.793], [3.656, 9.836, 11.153], [9.357, 4.074, 5.764], [6.7, 7.83, 8.23], [0.802, 9.751, 7.244], [1.131, 6.77, 9.666], [0.252, 5.694, 8.726], [4.373, 0.968, 5.666], [9.897, 6.681, 7.725], [2.63, 5.498, 5.782], [8.304, 6.702, 10.069], [3.447, 0.871, 8.667], [7.624, 0.072, 12.039], [0.709, 10.227, 10.088], [8.712, 2.622, 12.876], [9.568, 5.847, 12.362], [7.42, 2.819, 6.486], [1.883, 1.278, 8.484], [4.912, 4.695, 12.756], [0.444, 3.66, 5.676], [4.423, 2.023, 8.102], [1.805, 4.212, 6.408], [0.62, 0.262, 8.484], [5.647, 8.485, 16.551], [3.784, 10.035, 7.806], [9.432, 7.019, 6.185], [6.34, 7.835, 6.652], [5.166, 10.046, 11.693], [9.938, 4.829, 9.82], [6.832, 7.198, 9.694], [1.146, 1.865, 11.802], [8.34, 2.939, 5.078], [7.462, 1.465, 7.419], [3.194, 8.473, 10.399], [3.664, 0.637, 10.194], [4.851, 3.42, 11.824], [8.928, 5.495, 10.939], [2.014, 2.736, 12.859], [3.541, 6.37, 6.83], [8.438, 3.956, 7.162], [7.229, 0.072, 9.506], [2.795, 9.296, 5.508], [7.734, 2.89, 11.565], [5.598, 9.187, 6.088], [10.439, 10.219, 12.712], [0.24, 7.899, 5.641], [1.011, 0.212, 11.653], [7.803, 3.064, 21.904], [3.221, 1.524, 16.497], [2.358, 6.518, 19.776], [6.452, 8.244, 19.999], [7.802, 10.066, 21.904], [3.964, 1.311, 22.401], [3.821, 6.562, 18.357], [1.299, 6.56, 23.496], [7.847, 1.313, 23.861], [10.331, 6.562, 22.102], [10.33, 3.062, 22.104], [7.711, 3.225, 19.812], [2.594, 4.81, 23.872], [1.299, 3.06, 23.497], [1.2, 8.268, 20.116], [5.792, 1.333, 16.17], [8.626, 1.296, 20.077], [7.846, 4.812, 23.859], [6.554, 3.059, 23.491], [3.714, 8.321, 20.258], [9.216, 4.811, 22.389], [2.274, 3.037, 19.764], [5.014, 4.831, 18.547], [4.586, 1.358, 18.004], [0.153, 1.31, 23.917], [1.162, 4.795, 19.747], [0.886, 9.889, 18.164], [5.407, 1.309, 23.922], [6.318, 6.562, 18.154], [1.551, 4.259, 12.997], [1.3, 10.059, 23.497], [0.152, 4.812, 23.918], [2.553, 6.564, 21.915], [6.441, 4.847, 20.005], [10.396, 4.885, 18.06], [8.973, 4.847, 20.231], [2.177, 3.336, 16.191], [10.329, 10.06, 22.106], [1.042, 6.673, 18.097], [3.723, 1.371, 20.054], [5.077, 10.06, 22.109], [6.553, 6.559, 23.49], [2.594, 1.314, 23.873], [5.406, 8.309, 23.922], [4.969, 8.299, 18.575], [9.217, 1.311, 22.389], [1.145, 1.292, 19.951], [2.552, 3.065, 21.914], [7.804, 6.564, 21.904], [7.662, 6.508, 19.732], [3.691, 9.941, 18.244], [2.594, 8.313, 23.871], [3.966, 8.31, 22.399], [8.994, 8.258, 20.252], [10.346, 8.219, 18.64], [5.406, 4.81, 23.922], [7.846, 8.312, 23.858], [0.383, 4.498, 16.104], [2.303, 10.066, 19.74], [7.651, 9.891, 19.842], [0.152, 8.309, 23.919], [5.078, 3.06, 22.109], [4.276, 9.584, 14.503], [6.554, 10.059, 23.491], [9.217, 8.31, 22.388], [9.007, 6.546, 18.146], [5.742, 4.477, 16.691], [6.171, 10.4, 18.584], [5.078, 6.559, 22.107], [3.964, 4.81, 22.4], [2.552, 10.066, 21.915], [3.674, 4.79, 20.282], [8.722, 1.189, 15.967], [7.242, 10.194, 16.591], [3.189, 4.719, 15.413], [7.018, 9.256, 14.623], [1.019, 2.975, 18.003], [4.057, 1.125, 14.54], [3.561, 3.339, 18.142], [8.836, 3.338, 18.097], [6.168, 2.684, 18.615], [6.652, 6.188, 15.906], [3.334, 5.867, 13.515], [9.859, 4.472, 13.89], [10.161, 1.229, 18.25], [1.947, 2.154, 14.413], [8.776, 9.692, 18.152], [7.374, 3.015, 16.402], [8.769, 0.461, 13.649], [5.271, 7.099, 14.402], [8.104, 4.732, 15.256], [2.49, 10.202, 12.222]]}, "structure_after_r2SCAN": {"cell_angstrom": [10.5, 10.5, 29.0], "elements": "O O O O O O Si O Si Si Si O O O O O Si Si Si O O O O O O Si Si Si O O O Si O O O O Si O O O O Si O O O O Si Si O O Si Si O O Si O O O O O Si Si Si Si O O O Si O O O Si O O Hf O O Hf O Hf O O O Hf O Hf O O O O Hf O Hf Hf Hf Hf O O O O O O Hf O O O Hf O Hf O O O O Hf O O Hf Hf O O O Hf O O Hf O Hf O O O Hf Hf O O O Hf Hf O O O O Hf O O O Gd O O O Y O O O Y Gd Y Gd O O Y Gd O O O", "tags": "10111001101101000101001001100010000101111001000010001111001111100101010121112212222122111221211121121122211112112222121221122112211122122111222111111111111111111111", "positions_angstrom": [[6.17, 2.419, 11.832], [5.072, 6.774, 6.376], [5.785, 5.941, 9.735], [7.809, 4.452, 11.414], [1.914, 7.211, 12.284], [7.881, 7.636, 6.038], [1.552, 8.604, 6.381], [6.499, 8.345, 10.73], [4.351, 5.228, 9.622], [4.148, 9.952, 6.213], [6.669, 9.934, 10.913], [3.34, 5.886, 10.697], [2.979, 3.093, 6.283], [3.55, 2.359, 12.344], [3.766, 5.393, 8.105], [9.77, 1.144, 8.47], [4.413, 2.364, 6.514], [5.346, 8.329, 14.522], [8.202, 1.289, 8.874], [4.501, 3.705, 10.179], [1.189, 4.68, 7.864], [5.832, 3.13, 6.206], [8.187, 2.362, 10.065], [2.469, 7.542, 7.245], [9.342, 5.638, 5.317], [2.267, 7.138, 10.741], [3.715, 9.794, 11.108], [9.357, 4.074, 5.764], [6.7, 7.83, 8.23], [0.802, 9.751, 7.244], [1.154, 6.774, 9.614], [0.252, 5.694, 8.726], [4.373, 0.968, 5.666], [9.897, 6.681, 7.725], [2.63, 5.498, 5.782], [8.274, 6.708, 10.089], [3.447, 0.871, 8.667], [7.671, 0.048, 11.951], [0.752, 10.078, 10.002], [8.709, 2.472, 12.815], [9.625, 5.94, 12.341], [7.42, 2.819, 6.486], [1.883, 1.278, 8.484], [4.871, 4.531, 12.726], [0.444, 3.66, 5.676], [4.423, 2.023, 8.102], [1.805, 4.212, 6.408], [0.62, 0.262, 8.484], [5.496, 8.151, 16.213], [3.784, 10.035, 7.806], [9.432, 7.019, 6.185], [6.34, 7.835, 6.652], [5.19, 10.067, 11.723], [9.931, 4.849, 9.829], [6.804, 7.18, 9.685], [1.058, 1.721, 11.583], [8.34, 2.939, 5.078], [7.462, 1.465, 7.419], [3.249, 8.447, 10.352], [3.713, 0.607, 10.177], [4.804, 3.311, 11.737], [8.95, 5.536, 10.954], [1.914, 2.641, 12.609], [3.541, 6.37, 6.83], [8.438, 3.956, 7.162], [7.218, 0.069, 9.478], [2.795, 9.296, 5.508], [7.726, 2.845, 11.537], [5.598, 9.187, 6.088], [10.533, 9.968, 12.595], [0.24, 7.899, 5.641], [1.036, 0.071, 11.542], [7.628, 2.713, 21.46], [3.017, 1.196, 16.146], [2.179, 6.181, 19.356], [6.29, 7.905, 19.582], [7.627, 9.714, 21.461], [3.789, 0.96, 21.957], [3.64, 6.231, 17.956], [1.124, 6.208, 23.052], [7.671, 0.962, 23.417], [10.156, 6.21, 21.658], [10.155, 2.71, 21.66], [7.522, 2.881, 19.379], [2.418, 4.459, 23.428], [1.124, 2.708, 23.053], [1.031, 7.929, 19.707], [5.6, 1.028, 15.784], [8.437, 0.95, 19.644], [7.671, 4.461, 23.415], [6.378, 2.708, 23.047], [3.537, 7.973, 19.844], [9.041, 4.46, 21.945], [2.102, 2.688, 19.362], [4.836, 4.508, 18.146], [4.408, 1.022, 17.61], [-0.022, 0.959, 23.473], [1.007, 4.458, 19.379], [0.714, 9.524, 17.756], [5.232, 0.958, 23.478], [6.116, 6.225, 17.789], [1.461, 4.161, 12.704], [1.124, 9.708, 23.053], [-0.023, 4.46, 23.474], [2.378, 6.212, 21.471], [6.284, 4.502, 19.579], [10.195, 4.553, 17.748], [8.811, 4.502, 19.805], [2.042, 3.08, 15.926], [10.154, 9.709, 21.662], [0.853, 6.32, 17.729], [3.566, 1.039, 19.644], [4.902, 9.709, 21.665], [6.378, 6.208, 23.046], [2.419, 0.962, 23.43], [5.231, 7.958, 23.478], [4.793, 7.959, 18.187], [9.041, 0.959, 21.945], [1.01, 0.939, 19.535], [2.376, 2.714, 21.47], [7.629, 6.213, 21.46], [7.481, 6.17, 19.318], [3.526, 9.599, 17.846], [2.419, 7.961, 23.427], [3.791, 7.959, 21.956], [8.826, 7.91, 19.844], [10.174, 7.878, 18.245], [5.231, 4.459, 23.478], [7.67, 7.96, 23.415], [0.222, 4.21, 15.805], [2.122, 9.718, 19.31], [7.479, 9.539, 19.42], [-0.023, 7.958, 23.475], [4.902, 2.709, 21.665], [4.077, 9.22, 14.244], [6.378, 9.708, 23.047], [9.042, 7.959, 21.945], [8.819, 6.215, 17.754], [5.575, 4.165, 16.311], [5.985, 10.088, 18.221], [4.903, 6.208, 21.664], [3.789, 4.458, 21.957], [2.376, 9.715, 21.471], [3.515, 4.45, 19.862], [8.639, 0.925, 15.78], [7.058, 9.901, 16.211], [2.968, 4.549, 15.231], [6.859, 8.942, 14.266], [0.833, 2.677, 17.653], [3.793, 0.753, 14.178], [3.386, 3.009, 17.75], [8.624, 3.052, 17.69], [5.981, 2.34, 18.214], [6.503, 5.899, 15.564], [3.205, 5.747, 13.35], [9.778, 4.363, 13.716], [9.967, 0.896, 17.801], [1.748, 2.012, 14.129], [8.597, 9.303, 17.752], [7.174, 2.73, 15.982], [8.906, 0.321, 13.534], [5.168, 6.802, 14.063], [7.969, 4.479, 14.964], [2.544, 10.191, 12.177]]}, "run_times": ["melt and quench of 2 cells with the learned potential PET-MAD, 64 runs (164 atoms): 1,919 to 4,267 s each on 4 vCPUs (AMD EPYC, Intel Xeon).", "r²SCAN relaxation in VASP, 128 runs (164 atoms): 941 to 3,904 s each on 16 vCPUs (AMD EPYC, Intel Xeon).", "HSE06 single point in VASP, 4 runs (164 atoms): 1,253 to 2,311 s each on 16 vCPUs (AMD EPYC, Intel Xeon)."]}